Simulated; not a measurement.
{"material": "amorphous BeO on GaN", "family": "amorphous insulators on GaN and silicon carbide", "design": {"channel": "GaN", "host": "Be", "guest": null, "share": 0.4, "nitrogen": 0}, "what": "one cell of amorphous BeO", "formula": "Be76O76", "method": "Quenched from the melt with the learned potential PET-MAD, which also gave the vibrations, and relaxed with its cell in r²SCAN (our DFT code). The gap with vibrations is from one snapshot, so its difference from the gap at rest is noisy. A gap is at Γ. It passes over one filled level for every 20 anions, and up to as many empty ones that are spread over fewer than ten atoms. The optical permittivity is from r²SCAN in VASP.", "check_against_measurements": {"summary": "Barriers for holes were compared with 18 photoemission values from three groups, mostly of simple oxides on GaN. A change of insulator within one group's values was 0.63 eV off, against 1.03 eV for predicting no change, but among the metal oxides alone it was hardly better than predicting no change. Barriers for electrons failed the same check (1.6 eV off, no better than no change), and oxynitrides, the interface's own dipole and the other properties are unchecked.", "properties": {"barrier for holes": {"bar": "missed, with an error in a change of 0.63 eV, where 0.5 was allowed and predicting no change gives 1.03", "least_change_taken_as_resolved": "0.65 eV"}}, "failed": {"barrier for electrons": "an error in a change of 1.63 eV, against a bar of 0.50 and 1.60 for predicting no change"}}, "known_limit": "Against 12 measured cases on GaN and SiC, ten of this method's conduction edges were within about 0.8 eV, as often high as low. MgO's was about 3 eV too low, and that of an oxide of Al and Ti 1.5 eV too high. So a change in the barrier for electrons between insulators was no better than predicting none.", "caveats": ["By our own rule, a cell is partly crystallised if its cations' strongest Bragg peak is over half a perfect crystal's. Glassy ones have 0.15 to 0.4 of it, and some lie between.", "The hybrid's gaps of these glasses can miss those of real films by about 2 eV either way. Silica's is 9.9 eV against a measured 8.9 (Afanas'ev and Stesmans, 2000), and MgO's barriers on GaN are 2.3 eV for holes and 0.1 for electrons, against a measured 1.2 and 2.8 (Supardan and colleagues, 2019)."], "quench_ps": 15.6, "partly_crystallised": false, "density_g_cm3": 2.342, "optical_permittivity_zz": 2.638, "gap_ev": {"r2scan": 5.386, "hse06": 6.551, "dielectric_dependent_pbe0": 8.58, "dielectric_dependent_pbe0_with_vibrations": 8.336}, "cations": {"Be": {"anions_around": 3.539, "median_bond_angstrom": 1.594}}, "largest_force_left_ev_angstrom": 0.048, "structure_from_learned_potential": {"lattice_angstrom": [[11.038, 0.0, 0.0], [0.0, 11.038, 0.0], [0.0, 0.0, 11.038]], "sites_fractional": [["Be", 0.0731, 0.5711, 0.8018], ["Be", 0.7716, 0.8853, 0.0154], ["Be", 0.873, 0.284, 0.0588], ["Be", 0.0605, 0.7004, 0.3291], ["O", 0.2565, 0.1357, 0.7444], ["Be", 0.9706, 0.4901, 0.9714], ["Be", 0.2387, 0.4983, 0.3815], ["Be", 0.3546, 0.8426, 0.8486], ["O", 0.8427, 0.817, 0.2448], ["Be", 0.6331, 0.5832, 0.4878], ["O", 0.0555, 0.6846, 0.1845], ["Be", 0.3158, 0.6102, 0.7492], ["O", 0.4263, 0.0251, 0.402], ["O", 0.3919, 0.26, 0.3052], ["Be", 0.8943, 0.9494, 0.234], ["Be", 0.91, 0.7322, 0.1437], ["O", 0.7389, 0.0975, 0.5233], ["O", 0.4921, 0.6323, 0.4358], ["O", 0.0373, 0.8411, 0.359], ["O", 0.7295, 0.9398, 0.8906], ["Be", 0.5574, 0.8924, 0.6737], ["O", 0.6467, 0.5203, 0.084], ["O", 0.7081, 0.6661, 0.5663], ["O", 0.1591, 0.0186, 0.3842], ["O", 0.1044, 0.8149, 0.9773], ["O", 0.4189, 0.5237, 0.6955], ["O", 0.926, 0.6508, 0.3801], ["Be", 0.0509, 0.111, 0.4015], ["Be", 0.163, 0.7521, 0.1072], ["Be", 0.0066, 0.7659, 0.6767], ["Be", 0.8201, 0.0053, 0.4454], ["O", 0.9044, 0.2495, 0.6134], ["O", 0.6883, 0.9214, 0.1203], ["O", 0.5394, 0.0038, 0.9709], ["O", 0.2951, 0.9619, 0.5727], ["O", 0.8547, 0.411, 0.9994], ["Be", 0.6746, 0.42, 0.3956], ["Be", 0.6574, 0.0627, 0.9184], ["O", 0.9846, 0.4602, 0.2849], ["Be", 0.9571, 0.2953, 0.7325], ["Be", 0.321, 0.8963, 0.1147], ["Be", 0.3249, 0.6178, 0.9685], ["O", 0.5619, 0.4083, 0.8695], ["O", 0.4391, 0.5458, 0.0249], ["Be", 0.4226, 0.7065, 0.5449], ["O", 0.24, 0.8911, 0.7713], ["Be", 0.2577, 0.2249, 0.6361], ["O", 0.3149, 0.9299, 0.9702], ["Be", 0.1736, 0.3991, 0.7884], ["Be", 0.5231, 0.2956, 0.2442], ["O", 0.4953, 0.8568, 0.8004], ["O", 0.7129, 0.555, 0.3374], ["O", 0.9804, 0.6095, 0.9], ["Be", 0.9628, 0.071, 0.8143], ["Be", 0.8445, 0.5728, 0.2911], ["O", 0.2799, 0.6741, 0.0872], ["Be", 0.5094, 0.721, 0.8575], ["Be", 0.5405, 0.4431, 0.0074], ["O", 0.7007, 0.8429, 0.6861], ["Be", 0.4846, 0.9397, 0.3034], ["O", 0.8205, 0.8638, 0.471], ["Be", 0.1728, 0.9185, 0.9045], ["O", 0.4878, 0.8245, 0.565], ["O", 0.5931, 0.8496, 0.3299], ["Be", 0.2678, 0.2022, 0.8659], ["Be", 0.0565, 0.3391, 0.3034], ["O", 0.0772, 0.4662, 0.0604], ["O", 0.0523, 0.6277, 0.6611], ["O", 0.9277, 0.8066, 0.7806], ["Be", 0.3918, 0.268, 0.0515], ["O", 0.2848, 0.3388, 0.1035], ["Be", 0.052, 0.1982, 0.9387], ["Be", 0.7107, 0.8855, 0.2548], ["O", 0.2706, 0.1904, 0.5039], ["O", 0.7678, 0.3132, 0.4159], ["O", 0.5635, 0.769, 0.9925], ["Be", 0.2762, 0.0099, 0.7019], ["O", 0.4438, 0.9272, 0.171], ["O", 0.5271, 0.0263, 0.6387], ["Be", 0.867, 0.1114, 0.6037], ["Be", 0.3, 0.2983, 0.4182], ["Be", 0.0103, 0.1407, 0.1773], ["Be", 0.9723, 0.7526, 0.91], ["Be", 0.3007, 0.3681, 0.2381], ["Be", 0.2337, 0.8398, 0.6301], ["Be", 0.6081, 0.1337, 0.6069], ["O", 0.2087, 0.8695, 0.1857], ["O", 0.1898, 0.3645, 0.3382], ["O", 0.0956, 0.8265, 0.5805], ["O", 0.549, 0.22, 0.4953], ["Be", 0.0178, 0.9254, 0.0265], ["Be", 0.8933, 0.7888, 0.378], ["Be", 0.612, 0.5336, 0.2309], ["Be", 0.4818, 0.1619, 0.3807], ["Be", 0.0572, 0.9247, 0.4761], ["O", 0.2109, 0.5379, 0.8246], ["Be", 0.0185, 0.5411, 0.1664], ["Be", 0.4442, 0.9605, 0.5406], ["O", 0.2519, 0.3554, 0.6779], ["O", 0.2855, 0.6993, 0.609], ["Be", 0.1717, 0.3705, 0.0309], ["Be", 0.5886, 0.8856, 0.9004], ["O", 0.6003, 0.6347, 0.7921], ["O", 0.7969, 0.029, 0.2973], ["O", 0.9621, 0.207, 0.8353], ["O", 0.5179, 0.6519, 0.2073], ["O", 0.9999, 0.2216, 0.0676], ["O", 0.0063, 0.9961, 0.1646], ["O", 0.624, 0.2562, 0.6909], ["Be", 0.0002, 0.4973, 0.6344], ["O", 0.1692, 0.2962, 0.9047], ["Be", 0.4059, 0.0395, 0.9653], ["Be", 0.5387, 0.7203, 0.3281], ["Be", 0.8704, 0.3364, 0.5104], ["Be", 0.1234, 0.9272, 0.2754], ["Be", 0.3758, 0.5969, 0.1614], ["O", 0.7639, 0.221, 0.1259], ["O", 0.5259, 0.3041, 0.0913], ["O", 0.8622, 0.5944, 0.1456], ["O", 0.0266, 0.4211, 0.7489], ["Be", 0.6496, 0.2436, 0.0477], ["O", 0.6169, 0.4513, 0.5277], ["O", 0.6648, 0.1976, 0.9178], ["Be", 0.5321, 0.5118, 0.7787], ["O", 0.9522, 0.452, 0.5169], ["O", 0.0201, 0.2032, 0.3022], ["O", 0.6058, 0.1736, 0.292], ["Be", 0.1503, 0.6738, 0.555], ["O", 0.8952, 0.8212, 0.0233], ["Be", 0.5525, 0.6432, 0.0668], ["Be", 0.7287, 0.1389, 0.2336], ["Be", 0.5901, 0.3281, 0.5778], ["O", 0.877, 0.025, 0.7178], ["O", 0.3475, 0.4348, 0.4759], ["Be", 0.5528, 0.9037, 0.0848], ["O", 0.9635, 0.0425, 0.4873], ["Be", 0.7354, 0.8011, 0.5532], ["O", 0.5536, 0.4219, 0.3031], ["O", 0.1406, 0.6033, 0.424], ["Be", 0.2806, 0.0535, 0.4558], ["Be", 0.8157, 0.9038, 0.7607], ["Be", 0.4436, 0.4967, 0.3798], ["Be", 0.9991, 0.5313, 0.4125], ["Be", 0.6826, 0.1998, 0.4317], ["Be", 0.6729, 0.6984, 0.6957], ["O", 0.3376, 0.5128, 0.2721], ["O", 0.3649, 0.6974, 0.8569], ["O", 0.3667, 0.1702, 0.9565], ["Be", 0.6185, 0.289, 0.8224], ["Be", 0.7832, 0.5091, 0.0663], ["O", 0.0606, 0.0245, 0.9182], ["Be", 0.3452, 0.4375, 0.6165]]}, "structure_after_r2scan": {"lattice_angstrom": [[10.939, 0.142, 0.125], [0.142, 10.97, 0.087], [0.125, 0.087, 11.237]], "sites_fractional": [["Be", 0.0641, 0.5694, 0.7939], ["Be", 0.7687, 0.8845, 0.0146], ["Be", 0.8775, 0.2866, 0.0548], ["Be", 0.0599, 0.7006, 0.327], ["O", 0.2624, 0.1336, 0.7451], ["Be", 0.9752, 0.4949, 0.9733], ["Be", 0.2371, 0.5008, 0.3816], ["Be", 0.3565, 0.8361, 0.8466], ["O", 0.8444, 0.8217, 0.2431], ["Be", 0.6335, 0.5836, 0.4895], ["O", 0.0599, 0.686, 0.1846], ["Be", 0.3187, 0.5854, 0.7757], ["O", 0.4292, 0.0265, 0.4057], ["O", 0.3915, 0.2627, 0.3085], ["Be", 0.8922, 0.9557, 0.2284], ["Be", 0.91, 0.7352, 0.1427], ["O", 0.7355, 0.098, 0.5265], ["O", 0.4948, 0.6338, 0.4338], ["O", 0.0392, 0.8422, 0.3607], ["O", 0.7263, 0.9347, 0.8902], ["Be", 0.5593, 0.8896, 0.6773], ["O", 0.6504, 0.5132, 0.088], ["O", 0.7123, 0.6653, 0.5604], ["O", 0.1637, 0.0179, 0.388], ["O", 0.1053, 0.8148, 0.9797], ["O", 0.4157, 0.5113, 0.7011], ["O", 0.9237, 0.6526, 0.375], ["Be", 0.0511, 0.1116, 0.3966], ["Be", 0.1603, 0.7623, 0.1095], ["Be", 0.0068, 0.768, 0.6772], ["Be", 0.8196, 0.0091, 0.445], ["O", 0.8944, 0.2522, 0.6172], ["O", 0.6879, 0.9292, 0.1212], ["O", 0.5344, 0.9995, 0.9727], ["O", 0.2962, 0.964, 0.5744], ["O", 0.8601, 0.4149, 0.9986], ["Be", 0.6766, 0.419, 0.395], ["Be", 0.6525, 0.0578, 0.9138], ["O", 0.9825, 0.4625, 0.284], ["Be", 0.9468, 0.2971, 0.7332], ["Be", 0.324, 0.871, 0.1136], ["Be", 0.3468, 0.6371, 0.9887], ["O", 0.5588, 0.4068, 0.877], ["O", 0.4392, 0.5442, 0.0404], ["Be", 0.4228, 0.7131, 0.5375], ["O", 0.2423, 0.8848, 0.7695], ["Be", 0.2559, 0.2225, 0.6358], ["O", 0.315, 0.9226, 0.9662], ["Be", 0.1652, 0.3949, 0.7843], ["Be", 0.5233, 0.2964, 0.2457], ["O", 0.4983, 0.8508, 0.8038], ["O", 0.7166, 0.5509, 0.3337], ["O", 0.9776, 0.6108, 0.8968], ["Be", 0.9587, 0.0721, 0.8133], ["Be", 0.8499, 0.5678, 0.2885], ["O", 0.3029, 0.7076, 0.0985], ["Be", 0.5199, 0.7104, 0.8533], ["Be", 0.5406, 0.4395, 0.0139], ["O", 0.7051, 0.8385, 0.6856], ["Be", 0.4812, 0.9401, 0.3061], ["O", 0.8194, 0.8666, 0.4686], ["Be", 0.1734, 0.9159, 0.9025], ["O", 0.4953, 0.8239, 0.5674], ["O", 0.5936, 0.8501, 0.3279], ["Be", 0.2707, 0.2017, 0.863], ["Be", 0.0566, 0.3395, 0.3015], ["O", 0.0814, 0.471, 0.0604], ["O", 0.0488, 0.628, 0.6542], ["O", 0.9315, 0.8093, 0.7836], ["Be", 0.3892, 0.2635, 0.0532], ["O", 0.2787, 0.3316, 0.1075], ["Be", 0.0517, 0.1963, 0.9325], ["Be", 0.7109, 0.8889, 0.2542], ["O", 0.2674, 0.1918, 0.5048], ["O", 0.7711, 0.3101, 0.4138], ["O", 0.5773, 0.7483, 0.9812], ["Be", 0.2799, 0.0062, 0.7035], ["O", 0.4379, 0.9307, 0.1756], ["O", 0.5238, 0.0251, 0.6426], ["Be", 0.8611, 0.1135, 0.6058], ["Be", 0.2974, 0.3009, 0.4204], ["Be", 0.0129, 0.143, 0.1697], ["Be", 0.9716, 0.7531, 0.9105], ["Be", 0.2983, 0.3668, 0.2381], ["Be", 0.2331, 0.8406, 0.6239], ["Be", 0.6012, 0.1343, 0.6088], ["O", 0.2023, 0.8803, 0.183], ["O", 0.1878, 0.368, 0.3408], ["O", 0.0913, 0.8331, 0.5822], ["O", 0.5465, 0.2229, 0.497], ["Be", 0.0146, 0.9306, 0.0235], ["Be", 0.8912, 0.7913, 0.3751], ["Be", 0.6173, 0.5295, 0.2324], ["Be", 0.4824, 0.1643, 0.3842], ["Be", 0.0506, 0.9252, 0.479], ["O", 0.1994, 0.531, 0.8173], ["Be", 0.0211, 0.5433, 0.1649], ["Be", 0.4471, 0.9603, 0.5437], ["O", 0.245, 0.3536, 0.6737], ["O", 0.2857, 0.7084, 0.584], ["Be", 0.164, 0.3598, 0.0326], ["Be", 0.5864, 0.8738, 0.9086], ["O", 0.6032, 0.6234, 0.7786], ["O", 0.7968, 0.0335, 0.2994], ["O", 0.955, 0.2087, 0.8366], ["O", 0.5252, 0.6529, 0.2092], ["O", 0.0102, 0.2297, 0.063], ["O", 0.9908, 0.0048, 0.1474], ["O", 0.6096, 0.257, 0.6943], ["Be", 0.9972, 0.4971, 0.6294], ["O", 0.1672, 0.2944, 0.9009], ["Be", 0.398, 0.0347, 0.9651], ["Be", 0.5465, 0.7191, 0.3271], ["Be", 0.8675, 0.3376, 0.5112], ["Be", 0.1387, 0.9211, 0.2918], ["Be", 0.3861, 0.6039, 0.1721], ["O", 0.7668, 0.2223, 0.122], ["O", 0.524, 0.3002, 0.0939], ["O", 0.8649, 0.597, 0.1441], ["O", 0.0167, 0.421, 0.7444], ["Be", 0.6507, 0.2401, 0.0461], ["O", 0.6197, 0.4502, 0.5267], ["O", 0.662, 0.1927, 0.9185], ["Be", 0.534, 0.5027, 0.7761], ["O", 0.9513, 0.4515, 0.5143], ["O", 0.0247, 0.2025, 0.2942], ["O", 0.6071, 0.1764, 0.2945], ["Be", 0.1514, 0.6754, 0.5482], ["O", 0.8931, 0.8198, 0.0226], ["Be", 0.5631, 0.6395, 0.07], ["Be", 0.7329, 0.1464, 0.2354], ["Be", 0.5842, 0.3296, 0.5797], ["O", 0.8739, 0.027, 0.7189], ["O", 0.345, 0.4379, 0.4765], ["Be", 0.5522, 0.9401, 0.0982], ["O", 0.9612, 0.047, 0.4843], ["Be", 0.7354, 0.8022, 0.5517], ["O", 0.5547, 0.4212, 0.3052], ["O", 0.1371, 0.6043, 0.4215], ["Be", 0.2812, 0.0553, 0.4596], ["Be", 0.8157, 0.9025, 0.7617], ["Be", 0.443, 0.4979, 0.3802], ["Be", 0.9983, 0.5325, 0.4115], ["Be", 0.6829, 0.2003, 0.434], ["Be", 0.679, 0.6925, 0.6896], ["O", 0.3369, 0.5165, 0.2729], ["O", 0.3689, 0.6862, 0.8617], ["O", 0.3654, 0.1689, 0.9569], ["Be", 0.6109, 0.2853, 0.8253], ["Be", 0.788, 0.5112, 0.0675], ["O", 0.0597, 0.0252, 0.9126], ["Be", 0.339, 0.438, 0.6157]]}, "run_times": ["r²SCAN and HSE06 on the channel's crystal in our DFT code (4 atoms): 11 s on 16 vCPUs (Intel Xeon).", "melt, quench and vibrations of the glass with PET-MAD, 6 runs (152 atoms): 3,662 to 5,825 s each on 4 vCPUs (AMD EPYC).", "r²SCAN relaxation of the glass in our DFT code, 6 runs (152 atoms): 61 to 230 s each on 16 vCPUs (AMD EPYC, Intel Xeon).", "levels of the glass in our DFT code, once with HSE06 and twice with dielectric-dependent PBE0, 6 runs (152 atoms): 126 to 235 s each on 16 vCPUs (AMD EPYC, Intel Xeon).", "melt and quench of the insulator on the channel with PET-MAD, 10 runs (337 atoms): 764 to 3,295 s each on 16 vCPUs (AMD EPYC, Intel Xeon).", "r²SCAN relaxation of the stack in our DFT code, 10 runs (427 atoms): 246 to 513 s each on 16 vCPUs (AMD EPYC, Intel Xeon)."]}